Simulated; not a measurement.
{"formula": "C4H4CoN2O6V2", "space_group": "C2/c", "property": "Raman spectrum", "method": {"name": "harmonic modes at Γ, from force constants by displacements in r²SCAN+rVV10", "program": "The DFT code, with our own scripts for the modes and their symmetries", "known_error": "In our tests on 11 magnets with a gap, ten of them with a U, half of 62 measured Raman lines were met within 1.2%, and nine in ten within 3.8%."}, "notes": ["Only a few kinds of bond are examined in naming a mode's motion, so it may also stretch others.", "Scattering by magnons is left out.", "The remaining notes are on the crystal's structure and ground state.", "Without a U, the gap in r²SCAN+rVV10 of a compound with moments on an open d shell can be several times too narrow.", "r²SCAN+rVV10 can choose the wrong magnetic order, or give one to a crystal that really has none."], "caution": "The crystal's structure or ground state is in some doubt; see the notes after the results.", "structure": {"cell": {"a": 12.778, "b": 9.746, "c": 6.988, "beta": 111.73}, "sites": [["Co", "4c", 0.25, 0.25, 0], ["V", "8f", 0.1062, 0.0239, 0.1927], ["C", "4e", 0, 0.415, 0.25], ["C", "4e", 0, 0.6876, 0.25], ["C", "8f", 0.0992, 0.4884, 0.3387], ["O", "8f", 0.0598, 0.0465, 0.4223], ["O", "8f", 0.1728, 0.1649, 0.1788], ["O", "8f", 0.1987, 0.0991, 0.8077], ["N", "8f", 0.0992, 0.3739, 0.839], ["H", "4e", 0, 0.304, 0.25], ["H", "4e", 0, 0.7985, 0.25], ["H", "8f", 0.1798, 0.4377, 0.4106]], "relaxed_in": "r²SCAN+rVV10", "starting_structure": "a measured one from the Crystallography Open Database"}, "values": {"lines_allowed_by_symmetry": 54, "strongest_line_cm-1": null, "strongest_line_percent_of_area": null, "strongest_line_efficiency_1e-9_per_cm_per_sr": null, "total_efficiency_1e-9_per_cm_per_sr": null, "lines": [{"frequency_cm-1": 101, "symmetry": "Bg", "kinetic_energy_and_motion": "C 49%, O 24%"}, {"frequency_cm-1": 114, "symmetry": "Ag", "kinetic_energy_and_motion": "C 33%, O 32%, N 22%"}, {"frequency_cm-1": 119, "symmetry": "Bg", "kinetic_energy_and_motion": "C 46%, N 20%; turns C₄H₄N₂ groups"}, {"frequency_cm-1": 137, "symmetry": "Bg", "kinetic_energy_and_motion": "C 34%, O 29%, N 18%"}, {"frequency_cm-1": 140, "symmetry": "Bg", "kinetic_energy_and_motion": "C 58%, N 22%; shifts C₄H₄N₂ groups"}, {"frequency_cm-1": 144, "symmetry": "Ag", "kinetic_energy_and_motion": "C 46%, N 28%, O 16%; shifts C₄H₄N₂ groups"}, {"frequency_cm-1": 153, "symmetry": "Bg", "kinetic_energy_and_motion": "O 72%, C 15%"}, {"frequency_cm-1": 174, "symmetry": "Ag", "kinetic_energy_and_motion": "V 37%, O 32%, C 16%"}, {"frequency_cm-1": 175, "symmetry": "Ag", "kinetic_energy_and_motion": "O 54%, V 26%"}, {"frequency_cm-1": 208, "symmetry": "Ag", "kinetic_energy_and_motion": "O 63%, V 33%"}, {"frequency_cm-1": 210, "symmetry": "Bg", "kinetic_energy_and_motion": "O 41%, V 25%, C 16%"}, {"frequency_cm-1": 224, "symmetry": "Bg", "kinetic_energy_and_motion": "O 34%, N 24%, C 23%"}, {"frequency_cm-1": 254, "symmetry": "Ag", "kinetic_energy_and_motion": "O 52%, V 45%"}, {"frequency_cm-1": 263, "symmetry": "Ag", "kinetic_energy_and_motion": "O 88%"}, {"frequency_cm-1": 265, "symmetry": "Bg", "kinetic_energy_and_motion": "O 93%"}, {"frequency_cm-1": 287, "symmetry": "Bg", "kinetic_energy_and_motion": "O 89%"}, {"frequency_cm-1": 292, "symmetry": "Ag", "kinetic_energy_and_motion": "O 72%, V 27%"}, {"frequency_cm-1": 313, "symmetry": "Bg", "kinetic_energy_and_motion": "O 56%, V 42%"}, {"frequency_cm-1": 367, "symmetry": "Bg", "kinetic_energy_and_motion": "C 52%, H 31%; bends C₄H₄N₂ groups"}, {"frequency_cm-1": 397, "symmetry": "Ag", "kinetic_energy_and_motion": "O 98%"}, {"frequency_cm-1": 403, "symmetry": "Bg", "kinetic_energy_and_motion": "O 72%, V 28%"}, {"frequency_cm-1": 436, "symmetry": "Ag", "kinetic_energy_and_motion": "N 41%, O 17%, V 17%; bends C₄H₄N₂ groups"}, {"frequency_cm-1": 440, "symmetry": "Ag", "kinetic_energy_and_motion": "O 33%, V 33%, N 22%"}, {"frequency_cm-1": 446, "symmetry": "Bg", "kinetic_energy_and_motion": "V 58%, O 41%; stretches V–O"}, {"frequency_cm-1": 488, "symmetry": "Bg", "kinetic_energy_and_motion": "O 79%, V 21%"}, {"frequency_cm-1": 559, "symmetry": "Ag", "kinetic_energy_and_motion": "O 100%"}, {"frequency_cm-1": 660, "symmetry": "Bg", "kinetic_energy_and_motion": "N 50%, C 44%; bends C₄H₄N₂ groups"}, {"frequency_cm-1": 697, "symmetry": "Ag", "kinetic_energy_and_motion": "C 70%, N 23%; bends C₄H₄N₂ groups"}, {"frequency_cm-1": 706, "symmetry": "Bg", "kinetic_energy_and_motion": "O 70%; stretches V–O"}, {"frequency_cm-1": 717, "symmetry": "Bg", "kinetic_energy_and_motion": "H 45%, C 19%, O 18%; bends C₄H₄N₂ groups"}, {"frequency_cm-1": 725, "symmetry": "Ag", "kinetic_energy_and_motion": "O 97%; stretches V–O"}, {"frequency_cm-1": 818, "symmetry": "Ag", "kinetic_energy_and_motion": "O 66%, V 33%; stretches V–O"}, {"frequency_cm-1": 828, "symmetry": "Bg", "kinetic_energy_and_motion": "H 54%, C 29%, N 17%; bends C₄H₄N₂ groups"}, {"frequency_cm-1": 879, "symmetry": "Bg", "kinetic_energy_and_motion": "O 84%; stretches V–O"}, {"frequency_cm-1": 943, "symmetry": "Bg", "kinetic_energy_and_motion": "H 54%, C 27%; bends C₄H₄N₂ groups"}, {"frequency_cm-1": 953, "symmetry": "Bg", "kinetic_energy_and_motion": "O 59%, V 23%; stretches V–O"}, {"frequency_cm-1": 956, "symmetry": "Ag", "kinetic_energy_and_motion": "O 78%, V 20%; stretches V–O"}, {"frequency_cm-1": 995, "symmetry": "Ag", "kinetic_energy_and_motion": "H 70%, C 29%; bends C₄H₄N₂ groups"}, {"frequency_cm-1": 1018, "symmetry": "Bg", "kinetic_energy_and_motion": "H 67%, C 33%; bends C₄H₄N₂ groups"}, {"frequency_cm-1": 1036, "symmetry": "Ag", "kinetic_energy_and_motion": "N 64%, C 32%"}, {"frequency_cm-1": 1091, "symmetry": "Ag", "kinetic_energy_and_motion": "C 74%, H 18%; bends C₄H₄N₂ groups"}, {"frequency_cm-1": 1092, "symmetry": "Bg", "kinetic_energy_and_motion": "H 62%, C 20%, N 19%; bends C₄H₄N₂ groups"}, {"frequency_cm-1": 1158, "symmetry": "Ag", "kinetic_energy_and_motion": "C 55%, H 41%; bends C₄H₄N₂ groups"}, {"frequency_cm-1": 1217, "symmetry": "Bg", "kinetic_energy_and_motion": "H 63%, C 28%; bends C₄H₄N₂ groups"}, {"frequency_cm-1": 1290, "symmetry": "Bg", "kinetic_energy_and_motion": "C 53%, N 31%, H 15%; stretches C–N antisymmetrically"}, {"frequency_cm-1": 1368, "symmetry": "Bg", "kinetic_energy_and_motion": "H 86%; bends C₄H₄N₂ groups"}, {"frequency_cm-1": 1427, "symmetry": "Ag", "kinetic_energy_and_motion": "N 48%, H 35%, C 17%; stretches C–N"}, {"frequency_cm-1": 1483, "symmetry": "Bg", "kinetic_energy_and_motion": "C 46%, H 46%"}, {"frequency_cm-1": 1585, "symmetry": "Ag", "kinetic_energy_and_motion": "C 65%, N 18%, H 17%; stretches C–N"}, {"frequency_cm-1": 1615, "symmetry": "Bg", "kinetic_energy_and_motion": "C 75%"}, {"frequency_cm-1": 3194, "symmetry": "Ag", "kinetic_energy_and_motion": "H 92%; stretches C–H"}, {"frequency_cm-1": 3197, "symmetry": "Bg", "kinetic_energy_and_motion": "H 92%; stretches C–H"}, {"frequency_cm-1": 3210, "symmetry": "Ag", "kinetic_energy_and_motion": "H 92%; stretches C–H"}, {"frequency_cm-1": 3213, "symmetry": "Ag", "kinetic_energy_and_motion": "H 91%; stretches C–H"}], "optical_modes_by_where_symmetry_allows_them": {"Raman": "25Ag + 29Bg", "infrared": "27Au + 30Bu"}}, "ground_state": {"method": "r²SCAN+rVV10", "program": "dft", "energy_above_hull_meV_per_atom": 150, "magnetic_order": "antiferromagnetic"}, "notes_on_the_results": {"notes": ["The lines' areas aren't calculated. The DFT code gives a magnet's only in a GGA, and in PBEsol without a U this one has no gap, or almost none.", "A separate calculation of its harmonic spectrum, by frozen waves, found no imaginary mode at its own wavevectors.", "The remaining notes are on the crystal's structure and ground state.", "Learned potentials relaxed some other structures of this formula and put them higher, and DFT didn't calculate them, so one may still be lower."]}, "run_times": {"this_property": ["r²SCAN+rVV10 finite-difference Γ-point phonons with their ground state (38 atoms, 60 k-points, spin-polarised): 2.2 h on 16 vCPUs (Intel Xeon).", "PBEsol single point (38 atoms, 24 k-points, spin-polarised): 15 s on 16 vCPUs (Intel Xeon).", "Together these used 35 vCPU-hours."]}}